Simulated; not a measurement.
{"formula": "SrPd2Sb2", "space_group": "I4/mmm", "property": "vacancy", "of": {"defect": "Sb vacancy", "charge": 0}, "method": {"name": "r²SCAN supercell, relaxed in a fixed cell", "program": "dft", "known_error": "In 25 pure metals the vacancy's energy was 0.3 eV from the measured one on average and up to 1.1 eV off; no alloy or metallic compound was checked, and of magnetic compounds only two oxides, whose O vacancies were 0.3 and 0.9 eV too high."}, "notes": ["The values leave out spin–orbit coupling.", "The remaining notes are on the crystal's structure and ground state.", "A real form can lie above another if it is made at high pressure or temperature. DFT can also misrank two forms, as r²SCAN puts rutile above anatase, and hcp Co above bcc."], "caution": "The crystal's structure or ground state is in some doubt; see the notes after the results.", "structure": {"cell": {"a": 4.648, "c": 11.011}, "sites": [["Sr", "2a", 0, 0, 0], ["Pd", "4d", 0, 0.5, 0.25], ["Sb", "4e", 0, 0, 0.3687]], "relaxed_in": "r²SCAN", "starting_structure": "a calculated one from the Materials Project"}, "values": {"formation_energy_with_its_atom_put_in_its_element_eV": null, "element_as": null, "change_of_net_moment_muB": null}, "ground_state": {"method": "r²SCAN", "program": "dft", "energy_above_hull_meV_per_atom": 12, "magnetic_order": "none"}, "notes_on_the_results": {"notes": ["Its energy isn't settled. One Sr lies 7.5 Å away, about as far as the supercell reaches, yet its bond to one Sb, which is 4.6 Å from the defect, goes from 3.59 to 3.88 Å. So the distortion may be that of the defect and its copies together, and a lone one's may differ. In a supercell of 50 atoms that repeats every 10.4 Å, the calculation gave 1.88 eV for the vacancy, against rhombohedral Sb (space group R-3m). The vacancy is set against the supercell relaxed without it, which lies 0.16 eV under the undistorted crystal. A lone vacancy's energy in this crystal may be very different, so nothing here counts as a value. A learned potential (PET-OMat) gave DFT its first guess.", "The remaining notes are on the crystal's structure and ground state.", "The crystal lies 12 meV per atom above another structure of this formula, one from the Materials Project in space group P4/nmm."]}, "run_times": {"this_property": ["The learned potential PET-OMat, relaxations of a supercell with a vacancy (49 atoms, 1 defect position): 54 s on 16 vCPUs (AMD EPYC).", "r²SCAN relaxation in a fixed cell, 2 runs (18 k-points): 2.1 min (49 atoms, 7 steps) and 3.4 min (50 atoms, 9 steps) on 16 vCPUs (Intel Xeon).", "r²SCAN relaxation in a fixed cell (49 atoms, 18 k-points, 9 steps): 8 s on one H100 GPU.", "r²SCAN single point, 4 runs: from 1.7 min (49 atoms, 18 k-points, spin-polarised) to 8.4 min (50 atoms, 150 k-points) on 16 vCPUs (Intel Xeon), summing to 19 min.", "r²SCAN single point, 5 runs: from 30 s (5 atoms, 180 k-points) to 5.3 min (49 atoms, 18 k-points, spin-polarised) on 4 vCPUs, summing to 14 min.", "Together these used 7.8 vCPU-hours and 8 s of an H100.", "Its runs, timed or not, include those on the perfect crystal, but not any shared ones behind its element's energy."]}}